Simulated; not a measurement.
{"formula": "Ta4NbMo3", "space_group": "Pmmm", "property": "plasma frequency and Fermi velocity", "method": {"name": "r²SCAN", "program": "The DFT code and BoltzTraP2 26.3.1", "known_error": "In our tests on 28 metals, its plasma frequencies missed the measured ones by 13% in the median and were mostly too high, most of all in the magnets Fe and FeSn, at 1.7 and 2.6 times the measured."}, "notes": ["BoltzTraP2 interpolated the bands from 1690 irreducible k-points. The sums over the Fermi surface are at 300 K, without spin–orbit coupling. The plasma frequency is Drude's, unscreened. All electrons are taken to have one mean free path λ, which isn't calculated. Correlations that make electrons heavier are left out."], "values": {"plasma_frequency_eV": 6.73, "rms_fermi_velocity_1e5_m_per_s": 5.61, "resistivity_times_mean_free_path_1e-16_ohm_m2": 6.85, "lowest_plasma_frequency_eV": 5.88, "highest_plasma_frequency_eV": 7.75, "resistivity_times_mean_free_path_along_best_axis_1e-16_ohm_m2": 5.21, "resistivity_times_mean_free_path_along_worst_axis_1e-16_ohm_m2": 8.95}, "structure": {"cell": {"a": 3.237, "b": 4.571, "c": 9.17}, "sites": [["Ta", "1a", 0, 0, 0], ["Ta", "1c", 0, 0, 0.5], ["Ta", "2r", 0, 0.5, 0.2578], ["Nb", "1f", 0.5, 0.5, 0], ["Mo", "1h", 0.5, 0.5, 0.5], ["Mo", "2s", 0.5, 0, 0.2496]], "relaxed_in": "r²SCAN", "starting_structure": "a calculated one from the Alexandria database"}, "ground_state": {"method": "r²SCAN", "program": "dft", "energy_above_hull_meV_per_atom": 23, "magnetic_order": "none"}, "notes_on_the_results": {"notes": ["The plasma frequency is 7.75 eV along a, 6.43 along b and 5.88 along c, with a root mean square of 6.73. On their own k-mesh, these sums have 0.93 states per eV and atom at the Fermi level.", "The resistivity times λ is 5.21 × 10⁻¹⁶ Ω m² along a, 7.46 along b and 8.95 along c, with a harmonic mean of 6.85."]}, "run_times": {"this_property": ["r²SCAN single point with band energies (8 atoms, 324 k-points, bands at 112 k-points): 22 s on 4 vCPUs (AMD EPYC).", "r²SCAN single point with band energies, 7 runs (8 atoms, 324 k-points): from 9 s (bands at 249 k-points) to 16 s (bands at 845 k-points) on 16 vCPUs (AMD EPYC), summing to 85 s.", "BoltzTraP2, band interpolation and Boltzmann transport, 4 runs (8 atoms, 10 bands): from 11 s (112 irreducible k-points) to 25 s (1,690 irreducible k-points) on 4 vCPUs (AMD EPYC), summing to 62 s.", "Together these used 28 vCPU-minutes."]}}